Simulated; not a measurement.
{"formula": "FeAs4", "space_group": "C2/c", "property": "refractive index and optical absorption", "method": {"name": "r²SCAN by independent particles, moved to HSE06's gap, without excitons, local fields, phonons or spin–orbit coupling", "program": "dft"}, "notes": ["The onsets share the error of HSE06's gap. In our tests on eight compounds of Cr, Fe, Co or Ni without moments, HSE06's gap was always wider than the measured one, by 0.5 to 2.3 eV, about as much as it lay above plain r²SCAN's.", "Coordinates of k are in the reciprocal axes of the conventional cell.", "The remaining notes are on the crystal's structure and ground state.", "r²SCAN puts the magnetic metals Cr, Fe and Co too low in energy beside many of their compounds, so one that has been made can seem unstable, most of all where that element is among its competing phases."], "caution": "Some of these results are doubtful; see the notes after them.", "values": {"refractive_index_at_long_wavelengths": 4.05, "electronic_permittivity": 16.4, "refractive_index_at_589_nm": 4.91, "refractive_index_at_589_nm_by_polarisation": {"at 13° from a": 4.89, "along b": 4.9, "at 15° from c": 4.96}, "birefringence_at_long_wavelengths": 0.18, "birefringence_at_589_nm": 0.062, "abbe_number": null, "onset_of_direct_absorption_at_1_per_μm_eV": 1.64, "onset_above_band_gap_eV": 0.27, "onset_of_direct_absorption_at_10_per_μm_eV": 1.87, "direct_absorption_at_589_nm_per_μm": 17, "efficiency_of_an_ideal_solar_cell_0.5_μm_thick_by_direct_absorption_percent": 24.8}, "structure": {"cell": {"a": 5.477, "b": 11.108, "c": 11.899, "beta": 92.05}, "sites": [["Fe", "4c", 0.25, 0.25, 0], ["Fe", "4e", 0, 0.5808, 0.25], ["As", "8f", 0.0348, 0.4027, 0.553], ["As", "8f", 0.0575, 0.107, 0.5224], ["As", "8f", 0.2034, 0.2302, 0.2029], ["As", "8f", 0.2059, 0.0671, 0.7178]], "relaxed_in": "r²SCAN", "starting_structure": "a guess, made by putting other elements into another crystal's structure, and relaxing or resizing it with learned potentials"}, "ground_state": {"method": "r²SCAN", "program": "dft", "energy_above_hull_meV_per_atom": 17, "magnetic_order": "none"}, "notes_on_the_results": {"notes": ["The shift to HSE06's gap, of 0.80 eV, is probably set by d or f levels. It would then be false for the other transitions, and this spectrum far from the real one.", "Every transition is moved up by 0.80 eV, which makes the least direct gap 1.53 eV, as in HSE06. The band gap in HSE06 is 1.37 eV, and without phonons nothing is absorbed between the two.", "The transition across r²SCAN's least direct gap, at the zone-boundary point k = (0, 1, 0), is weak: its Kane energy 2|p|²/m is 0.16 eV, as a mean over polarisations. That is summed over the 2 transitions within about 0.03 eV of the lowest. The first transition at that point whose mean Kane energy is 1 eV or more lies 1.00 eV higher.", "The polarisations' onsets lie close together: their spread, from where one reaches 1 per μm to where all do, is 0.07 eV.", "Up to 9 eV, the mean ε₂, smoothed by 0.1 eV, has a peak of 24 at 3.8 eV.", "Light of 589 nm lies above the direct gap, so the index there is the real part of a complex one, which we haven't tested and which can change fast with the wavelength. The mean index doesn't rise from 656 nm to 486, where it is 5.04 and 4.75, so it has no Abbe number.", "Sunlight (AM1.5G) offers 34.1 mA/cm² above the band gap of 1.37 eV, of which a film 500 nm thick on a mirror, with no reflection at its front, absorbs 25.4 by direct transitions. With only the radiative loss of a perfect absorber with that gap, a film's efficiency would be 24.8%. That is as uncertain as the absorption near the edge.", "The shift exceeds the gap that it corrects, so the strength of the absorption near the edge is uncertain.", "If this gap lies between the filled and the empty d levels of Fe, HSE06 may overstate it, since in pyrite it sets such levels over 1 eV farther apart than GW does (Zhang and Jiang, 2021, Front. Chem. 9, 747972). The onsets would then be too high, and the index too low.", "The remaining notes are on the crystal's structure and ground state.", "In r²SCAN, a gap as narrow as this crystal's is often half the real one, or less."], "on_the_method": {"known_error": "In our test on pyrite, in which so large a shift was set by d levels, this method put the edge of absorption over 1 eV too high."}}, "run_times": {"this_property": ["HSE06 single point with band energies (20 atoms, 50 k-points, bands at 7 k-points): 1.9 min on 16 vCPUs (Intel Xeon).", "r²SCAN single point with independent-particle optics (20 atoms, 120 k-points, 60-point k-mesh for the optics, 244 bands, k·p interpolation between the k-points): 99 s on 16 vCPUs (Intel Xeon).", "r²SCAN single point with independent-particle optics (20 atoms, 120 k-points, 1 k-point for the optics, 48 empty bands): 46 s on 16 vCPUs (Intel Xeon).", "Together these used 70 vCPU-minutes."]}}